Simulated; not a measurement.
{"formula": "Ti2PdAu6", "space_group": "C2/m", "property": "plasma frequency and Fermi velocity", "method": {"name": "r²SCAN", "program": "The DFT code and BoltzTraP2 26.3.1", "known_error": "In our tests on 28 metals, its plasma frequencies missed the measured ones by 13% in the median and were mostly too high, most of all in the magnets Fe and FeSn, at 1.7 and 2.6 times the measured."}, "notes": ["BoltzTraP2 interpolated the bands from 1386 irreducible k-points. The sums over the Fermi surface are at 300 K, without spin–orbit coupling. The plasma frequency is Drude's, unscreened. All electrons are taken to have one mean free path λ, which isn't calculated. Correlations that make electrons heavier are left out.", "These are the figures of the magnetic order that is given, and can change much with that order.", "The remaining notes are on the crystal's structure and ground state.", "r²SCAN can give a metal moments that are too large, or that the real one lacks, and can choose the wrong order."], "values": {"plasma_frequency_eV": 2.94, "rms_fermi_velocity_1e5_m_per_s": 3.19, "resistivity_times_mean_free_path_1e-16_ohm_m2": 19.7, "lowest_plasma_frequency_eV": 2.05, "highest_plasma_frequency_eV": 3.68, "resistivity_times_mean_free_path_along_best_axis_1e-16_ohm_m2": 12.6, "resistivity_times_mean_free_path_along_worst_axis_1e-16_ohm_m2": 39.9}, "structure": {"cell": {"a": 12.5, "b": 3.993, "c": 6.423, "beta": 109.75}, "sites": [["Ti", "4i", 0.4432, 0, 0.6679], ["Pd", "2a", 0, 0, 0], ["Au", "4i", 0.1051, 0, 0.6644], ["Au", "4i", 0.2187, 0, 0.3346], ["Au", "4i", 0.3418, 0, 0.0036]], "relaxed_in": "r²SCAN", "starting_structure": "a calculated one from the Alexandria database"}, "ground_state": {"method": "r²SCAN", "program": "dft", "energy_above_hull_meV_per_atom": 52, "magnetic_order": "antiferromagnetic"}, "notes_on_the_results": {"notes": ["The plasma frequency is 3.68 eV along b, 2.87 at 3° from c and 2.05 at 3° from the normal to the bc plane, with a root mean square of 2.94. On their own k-mesh, these sums have 0.55 states per eV and atom at the Fermi level.", "The resistivity times λ is 12.6 × 10⁻¹⁶ Ω m² along b, 20.9 at 2° from c and 39.9 at 2° from the normal to the bc plane, with a harmonic mean of 19.7."]}, "run_times": {"this_property": ["r²SCAN single point with band energies, 12 runs (18 atoms, 320 k-points, spin-polarised): from 81 s (bands at 76 k-points) to 2.5 min (bands at 320 k-points) on 16 vCPUs (AMD EPYC), summing to 20 min.", "BoltzTraP2, band interpolation and Boltzmann transport, 4 runs (18 atoms, 22 bands): from 4 s (76 irreducible k-points) to 22 s (1,386 irreducible k-points) on 4 vCPUs (Intel Xeon), summing to 38 s.", "Together these used 5.5 vCPU-hours."]}}